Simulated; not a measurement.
{"formula": "Na2Be4(B2O5)(BO3)2", "space_group": "P1", "property": "the gap, split-off energies, and Rashba and valley splittings of an insulator", "method": {"name": "a study of the band edges with spin–orbit coupling, starting from the crystal as relaxed in r²SCAN", "program": "dft", "settings": {"functional": "r2SCAN"}, "run_in": "r²SCAN with spin–orbit coupling", "as_run": ["The DFT code calculated the crystal again in r²SCAN with spin–orbit coupling, self-consistently and with no atom moved."], "in_general": "The DFT code finds the band edges self-consistently with spin–orbit coupling, on the ground state's structure. A Rashba or other linear coefficient is half the slope at which the spins' branches part, from where time reversal joins them. In r²SCAN, split-off energies lie typically 5% under the measurements in Carrier and Wei (arXiv:cond-mat/0403409). One giant Rashba splitting matches Sakano's photoemission (arXiv:1205.3005). The gaps are too narrow. The DFT code gives the levels and spins. Our own scripts take their differences and slopes, and take the crystal field out of a split-off energy by Hopfield's model."}, "notes": ["The DFT code calculated the crystal again in r²SCAN with spin–orbit coupling, self-consistently and with no atom moved."], "values": {"band_gap_with_spin–orbit_coupling_in_r²SCAN_in_eV": 5.65, "split-off_energy_of_the_valence_edge_in_r²SCAN_in_eV": null, "spin_splitting_at_the_valence_edge_in_r²SCAN_in_meV": 0, "linear_coefficient_of_the_valence_edge's_spin_splitting_in_r²SCAN_in_eV_Å": 0.0, "share_of_Rashba's_pattern_in_the_valence_edge's_spins_in_r²SCAN_in_%": 0, "share_of_the_valence_edge's_spins_on_one_axis_in_r²SCAN_in_%": null, "overall_share_of_the_valence_edge's_spins_on_one_axis_in_r²SCAN_in_%": null, "split-off_energy_of_the_conduction_edge_in_r²SCAN_in_eV": null, "spin_splitting_at_the_conduction_edge_in_r²SCAN_in_meV": 0, "linear_coefficient_of_the_conduction_edge's_spin_splitting_in_r²SCAN_in_eV_Å": 0.0, "share_of_Rashba's_pattern_in_the_conduction_edge's_spins_in_r²SCAN_in_%": 0, "share_of_the_conduction_edge's_spins_on_one_axis_in_r²SCAN_in_%": null, "overall_share_of_the_conduction_edge's_spins_on_one_axis_in_r²SCAN_in_%": null, "valley_splitting_of_the_valence_edge_in_r²SCAN_in_meV": 0}, "structure": {"cell": {"a": 8.833, "b": 12.73, "c": 15.227, "alpha": 90, "beta": 89.98, "gamma": 69.61}, "sites": [["Na", "1a", 0, 0, 0], ["Na", "1a", 0.0038, 0.5012, 0.6624], ["Na", "1a", 0.0246, 0.4315, 0.2057], ["Na", "1a", 0.0282, 0.9516, 0.5334], ["Na", "1a", 0.1128, 0.5442, 0.9013], ["Na", "1a", 0.1223, 0.9852, 0.7621], ["Na", "1a", 0.1273, 0.4668, 0.4373], ["Na", "1a", 0.1839, 0.9072, 0.2991], ["Na", "1a", 0.475, 0.0304, 0.7975], ["Na", "1a", 0.5234, 0.485, 0.9381], ["Na", "1a", 0.5262, 0.9624, 0.2608], ["Na", "1a", 0.5279, 0.4134, 0.4033], ["Na", "1a", 0.623, 0.0028, 0.0396], ["Na", "1a", 0.6254, 0.513, 0.7014], ["Na", "1a", 0.6471, 0.96, 0.5085], ["Na", "1a", 0.6575, 0.4373, 0.1597], ["Be", "1a", 0.0341, 0.7934, 0.8874], ["Be", "1a", 0.0352, 0.264, 0.0613], ["Be", "1a", 0.0439, 0.2723, 0.5518], ["Be", "1a", 0.0623, 0.7396, 0.3931], ["Be", "1a", 0.0979, 0.1872, 0.8896], ["Be", "1a", 0.1036, 0.6871, 0.0554], ["Be", "1a", 0.1071, 0.1499, 0.3971], ["Be", "1a", 0.1124, 0.6582, 0.5622], ["Be", "1a", 0.2892, 0.2979, 0.8066], ["Be", "1a", 0.3009, 0.7772, 0.6369], ["Be", "1a", 0.3088, 0.2537, 0.3092], ["Be", "1a", 0.3149, 0.7701, 0.1462], ["Be", "1a", 0.3312, 0.1813, 0.6459], ["Be", "1a", 0.3337, 0.7, 0.809], ["Be", "1a", 0.3338, 0.1772, 0.1374], ["Be", "1a", 0.3586, 0.6506, 0.3028], ["Be", "1a", 0.5326, 0.2803, 0.0627], ["Be", "1a", 0.5395, 0.7896, 0.8976], ["Be", "1a", 0.5453, 0.253, 0.5557], ["Be", "1a", 0.5504, 0.7547, 0.39], ["Be", "1a", 0.5905, 0.1911, 0.8955], ["Be", "1a", 0.6067, 0.6686, 0.0521], ["Be", "1a", 0.6109, 0.6771, 0.5612], ["Be", "1a", 0.6182, 0.1462, 0.388], ["Be", "1a", 0.7911, 0.2928, 0.8114], ["Be", "1a", 0.8071, 0.7627, 0.1475], ["Be", "1a", 0.8076, 0.7856, 0.6382], ["Be", "1a", 0.8154, 0.2526, 0.3065], ["Be", "1a", 0.8282, 0.6971, 0.8055], ["Be", "1a", 0.8342, 0.1656, 0.1389], ["Be", "1a", 0.8356, 0.189, 0.6475], ["Be", "1a", 0.8544, 0.6542, 0.3127], ["B", "1a", 0.0611, 0.2392, 0.7244], ["B", "1a", 0.072, 0.725, 0.7249], ["B", "1a", 0.0782, 0.1944, 0.2259], ["B", "1a", 0.0829, 0.708, 0.2247], ["B", "1a", 0.3025, 0.2464, 0.9748], ["B", "1a", 0.3053, 0.4828, 0.0923], ["B", "1a", 0.3118, 0.7465, 0.9765], ["B", "1a", 0.3158, 0.9854, 0.9392], ["B", "1a", 0.3174, 0.4588, 0.2605], ["B", "1a", 0.3219, 0.9711, 0.1088], ["B", "1a", 0.3299, 0.9783, 0.6079], ["B", "1a", 0.3308, 0.2029, 0.4747], ["B", "1a", 0.3339, 0.7057, 0.4753], ["B", "1a", 0.3405, 0.9572, 0.4389], ["B", "1a", 0.3455, 0.4883, 0.7642], ["B", "1a", 0.3493, 0.4576, 0.5933], ["B", "1a", 0.5644, 0.7467, 0.7248], ["B", "1a", 0.5659, 0.2298, 0.7267], ["B", "1a", 0.5738, 0.2062, 0.2244], ["B", "1a", 0.5897, 0.6927, 0.2235], ["B", "1a", 0.8002, -0.0072, 0.8502], ["B", "1a", 0.8081, 0.2376, 0.9759], ["B", "1a", 0.8166, 0.7393, 0.9756], ["B", "1a", 0.8166, 0.4719, 0.5176], ["B", "1a", 0.8185, 0.2191, 0.4749], ["B", "1a", 0.8197, 0.9869, 0.682], ["B", "1a", 0.8203, 0.4553, 0.3519], ["B", "1a", 0.8259, 0.7197, 0.4742], ["B", "1a", 0.8353, 0.9627, 0.1821], ["B", "1a", 0.8403, 0.4889, 0.8478], ["B", "1a", 0.8436, 0.4695, 0.0161], ["B", "1a", 0.8674, 0.9475, 0.3512], ["O", "1a", 0.0045, 0.7116, 0.1469], ["O", "1a", 0.011, 0.177, 0.303], ["O", "1a", 0.0153, 0.6901, 0.302], ["O", "1a", 0.1875, 0.0192, 0.4155], ["O", "1a", 0.2017, 0.5281, 0.5681], ["O", "1a", 0.207, 0.255, 0.7239], ["O", "1a", 0.2096, 0.5592, 0.0358], ["O", "1a", 0.213, 0.7469, 0.7237], ["O", "1a", 0.2126, 0.0584, 0.8824], ["O", "1a", 0.2166, 0.2213, 0.225], ["O", "1a", 0.2191, 0.2618, 0.8975], ["O", "1a", 0.228, 0.2389, 0.0522], ["O", "1a", 0.2293, 0.7243, 0.2273], ["O", "1a", 0.23, 0.7574, 0.898], ["O", "1a", 0.2309, 0.7557, 0.0544], ["O", "1a", 0.2435, 0.7237, 0.5511], ["O", "1a", 0.244, 0.2238, 0.5513], ["O", "1a", 0.2465, 0.4749, 0.1771], ["O", "1a", 0.248, 0.2093, 0.3972], ["O", "1a", 0.2501, 0.9089, 0.6314], ["O", "1a", 0.2616, 0.4275, 0.7994], ["O", "1a", 0.2597, 0.9751, 0.0235], ["O", "1a", 0.2617, 0.6945, 0.3977], ["O", "1a", 0.2875, 0.3836, 0.3155], ["O", "1a", 0.307, 0.8949, 0.1667], ["O", "1a", 0.3531, 0.0534, 0.6643], ["O", "1a", 0.3835, 0.5667, 0.8118], ["O", "1a", 0.3952, 0.0453, 0.1312], ["O", "1a", 0.3954, 0.9694, 0.5231], ["O", "1a", 0.405, 0.4671, 0.6783], ["O", "1a", 0.408, 0.5202, 0.2862], ["O", "1a", 0.4456, 0.8858, 0.3818], ["O", "1a", 0.446, 0.3808, 0.5376], ["O", "1a", 0.4556, 0.412, 0.0695], ["O", "1a", 0.4638, 0.2333, 0.9766], ["O", "1a", 0.4673, 0.9207, 0.9149], ["O", "1a", 0.4752, 0.7231, 0.9738], ["O", "1a", 0.4836, 0.7498, 0.8022], ["O", "1a", 0.4881, 0.2237, 0.8043], ["O", "1a", 0.4902, 0.7023, 0.4764], ["O", "1a", 0.4906, 0.2167, 0.1474], ["O", "1a", 0.4958, 0.1791, 0.4753], ["O", "1a", 0.4993, 0.21, 0.6498], ["O", "1a", 0.5, 0.7202, 0.6492], ["O", "1a", 0.5066, 0.1834, 0.2998], ["O", "1a", 0.511, 0.6908, 0.1463], ["O", "1a", 0.5145, 0.6911, 0.302], ["O", "1a", 0.6921, 0.5385, 0.0362], ["O", "1a", 0.6962, 0.0611, 0.9089], ["O", "1a", 0.7063, 0.2532, 0.7264], ["O", "1a", 0.7098, 0.763, 0.7237], ["O", "1a", 0.7215, 0.2191, 0.2247], ["O", "1a", 0.719, 0.2582, 0.9005], ["O", "1a", 0.7242, 0.0171, 0.3835], ["O", "1a", 0.7269, 0.5504, 0.5747], ["O", "1a", 0.7318, 0.2397, 0.0546], ["O", "1a", 0.7349, 0.7502, 0.5494], ["O", "1a", 0.7359, 0.2242, 0.3968], ["O", "1a", 0.7365, 0.7452, 0.8977], ["O", "1a", 0.74, 0.222, 0.5525], ["O", "1a", 0.7407, 0.734, 0.0529], ["O", "1a", 0.743, 0.6965, 0.2239], ["O", "1a", 0.7449, -0.005, 0.7641], ["O", "1a", 0.7471, 0.7245, 0.3962], ["O", "1a", 0.7488, 0.8952, 0.164], ["O", "1a", 0.7517, 0.4604, 0.4355], ["O", "1a", 0.7586, 0.423, 0.8192], ["O", "1a", 0.7984, 0.3814, 0.2931], ["O", "1a", 0.8108, 0.9083, 0.6243], ["O", "1a", 0.8478, 0.039, 0.1225], ["O", "1a", 0.8659, 0.5661, 0.7936], ["O", "1a", 0.8998, 0.0571, 0.6614], ["O", "1a", 0.9064, 0.4774, 0.9326], ["O", "1a", 0.9051, 0.523, 0.3309], ["O", "1a", 0.9106, 0.9553, 0.2635], ["O", "1a", 0.9318, 0.3926, 0.075], ["O", "1a", 0.9519, 0.9243, 0.8726], ["O", "1a", 0.9696, 0.404, 0.5377], ["O", "1a", 0.9725, 0.7395, 0.9744], ["O", "1a", 0.9726, 0.2123, 0.9746], ["O", "1a", 0.9776, 0.2083, 0.4747], ["O", "1a", 0.9795, 0.8718, 0.4022], ["O", "1a", 0.9842, 0.2376, 0.6468], ["O", "1a", 0.9893, 0.2248, 0.8015], ["O", "1a", 0.9919, 0.685, 0.4757], ["O", "1a", 0.9972, 0.724, 0.8036], ["O", "1a", 1.0019, 0.7033, 0.6499], ["O", "1a", 1.003, 0.1926, 0.1473]], "relaxed_in": "r²SCAN", "starting_structure": "a measured one from the Crystallography Open Database"}, "notes_on_the_results": {"notes": ["Band gap with the coupling: 5.65 eV, direct, at Γ, against 5.65 eV without it.", "Without the coupling, neither edge is a threefold level that lies clear of the other bands, so no split-off energy is given.", "Spins at the valence edge: the band's two branches lie within 1 meV of each other. Near Γ they have no splitting that is linear in k, or one with a coefficient under 0.05 eV Å.", "Spins at the conduction edge: the band's two branches lie within 1 meV of each other. Near Γ they have no splitting that is linear in k, or one with a coefficient under 0.05 eV Å."]}, "run_times": {"this_calculation": ["r²SCAN+SOC single point with band energies (168 atoms, 8 k-points, with a search for the band edges over many further k-points): 29 min on 16 vCPUs (AMD EPYC)."]}}